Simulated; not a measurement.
{"formula": "C20H22MnN12O4", "space_group": "P-1", "property": "relaxed structure and formation energy", "method": {"name": "r²SCAN+rVV10", "program": "dft", "known_error": "On molecular and organic crystals with hydrogen in our tests, none with a Hubbard U, it put 14 formation energies 0.1 eV per atom below their measured enthalpies, and made volumes 5% too small, on average. Its competing phases and elements may have used any of our builds. Put on one zero, their energies agreed within 0.13 meV per atom in nine of ten, but about one magnetic run in fifty ended in another state."}, "notes": ["The hull is built from a list of measured and predicted phases of these elements, in the same method. Most of those were relaxed by a learned potential and then loosely by DFT, which in a few left the potential's cell as it was.", "In our tests the cohesive energies of 22 transition metals missed by 0.4 eV per atom on average, and a compound carries its elements' errors in proportion.", "The formation energy leaves out zero-point energy, which matters with so much hydrogen.", "The cohesive energy is relative to free atoms, and not to free molecules.", "An organic compound can lie far above the hull and still keep, since its bonds change only over high barriers.", "The groups are judged by their atoms' distances, and leave out bonds to metals.", "A label such as C1 counts that element's sites, in the structure's order.", "The formation energy is relative to antiferromagnetic δ-Mn (lower in r²SCAN+rVV10 than its usual form), graphite, O₂ molecules, N₂ molecules and H₂ molecules.", "Our list of phases has no other structure of this formula, so none was compared.", "Without a U, the gap in r²SCAN+rVV10 of a compound with moments on an open d shell can be several times too narrow.", "r²SCAN+rVV10 can choose the wrong magnetic order, or give one to a crystal that really has none."], "caution": "Some of these results are doubtful; see the notes after them.", "values": {"formation_energy_eV_per_atom": -0.18, "energy_above_hull_meV_per_atom": 212, "cohesive_energy_eV_per_atom": 4.89, "band_gap_eV": 2.01, "gap_is_direct": false, "least_direct_gap_eV": 2.03, "density_g_per_cm3": 1.67, "volume_Å3_per_atom": 9.27, "magnetic_order": "ferromagnetic", "kind_of_order_is_decided_in_this_method": false, "net_moment_μB_per_formula_unit": 5.0, "covalent_groups_of_non_metals_per_formula_unit": {"C10H7N6": 2, "H2O": 4}, "dimensions_of_bonding": 0, "is_polar": false, "nearest_neighbours_Å": {"O–H": 0.98, "C–H": 1.08, "N–N": 1.31, "C–N": 1.32, "C–C": 1.36, "Mn–O": 2.16}, "neighbours": {"Mn": "4 O (2 at 2.16 and 2 at 2.20 Å) and 2 N at 2.24 Å [MnO₄N₂ octahedron, angles 87 to 93°]", "C1 and C2": "1 H at 1.08 Å, 1 C at 1.36 Å and 1 N at 1.38 Å (C–C–N 106 to 110°)", "C3": "1 H at 1.08 Å and 2 N at 1.32 and 1.36 Å (N–C–N 111°)", "C4, C6, C7 and C10": "1 H at 1.08 Å and 2 C at 1.38 to 1.40 Å (C–C–C 120 to 121°)", "C5": "2 C at 1.39 and 1.40 Å and 1 N at 1.42 Å", "C8": "2 N at 1.34 Å and 1 C at 1.45 Å", "C9": "3 C (1 at 1.39, 1 at 1.40 and 1 at 1.45 Å)", "O1 and O2": "2 H at 0.98 to 0.99 Å (107 to 108° apart) and 1 Mn at 2.16 to 2.20 Å", "N1": "2 C at 1.32 and 1.38 Å (106° apart) and 1 Mn at 2.24 Å", "N2": "3 C (1 at 1.36, 1 at 1.38 and 1 at 1.42 Å)", "N3 and N5": "2 N at 1.31 to 1.33 Å (110° apart)", "N4 and N6": "1 N at 1.33 Å and 1 C at 1.34 Å (N–N–C 105°)", "H1, H4, H8 and H9": "1 O at 0.98 to 0.99 Å, facing 1 N at 1.75 to 1.84 Å (O–H···N 164 to 174°)", "H2, H3, H5, H6, H7, H10 and H11": "1 C at 1.08 Å"}, "lowest_mixture_of_other_formulas": [{"formula": "C3H6N6", "space_group": "P2_1/c", "share_of_atoms": 0.297, "formation_energy_eV_per_atom": -0.23}, {"formula": "C", "share_of_atoms": 0.257}, {"formula": "NH4CH2O2N", "space_group": "Ibam", "share_of_atoms": 0.249, "formation_energy_eV_per_atom": -0.731, "structure_is_from": "the Materials Project"}, {"formula": "NH3", "space_group": "P2_13", "share_of_atoms": 0.158, "formation_energy_eV_per_atom": -0.365, "structure_is_from": "the Materials Project"}, {"formula": "Mn3O4", "space_group": "I4_1/amd", "share_of_atoms": 0.04, "formation_energy_eV_per_atom": -2.125}], "energy_above_that_mixture_meV_per_atom": 212}, "structure": {"cell": {"a": 8.28, "b": 7.986, "c": 8.574, "alpha": 83.49, "beta": 76.9, "gamma": 92.65}, "sites": [["Mn", "1a", 0, 0, 0], ["C", "2i", 0.0056, 0.51, 0.7715], ["C", "2i", 0.0635, 0.3826, 0.8579], ["C", "2i", 0.1989, 0.6806, 0.1084], ["C", "2i", 0.1998, 0.3449, 0.4367], ["C", "2i", 0.2692, 0.4428, 0.2898], ["C", "2i", 0.3014, 0.2603, 0.5215], ["C", "2i", 0.441, 0.4555, 0.2285], ["C", "2i", 0.4236, 0.8216, 0.4472], ["C", "2i", 0.473, 0.2696, 0.461], ["C", "2i", 0.4585, 0.6319, 0.6868], ["O", "2i", 0.037, 0.9591, 0.7496], ["O", "2i", 0.2607, 0.0921, 0.9706], ["N", "2i", 0.0644, 0.7368, 0.0688], ["N", "2i", 0.1626, 0.5309, 0.2067], ["N", "2i", 0.2171, 0.9295, 0.3773], ["N", "2i", 0.2604, 0.8377, 0.4994], ["N", "2i", 0.3472, 0.9678, 0.2573], ["N", "2i", 0.4794, 0.9015, 0.2966], ["H", "2i", 0.0414, -0.0013, 0.3148], ["H", "2i", 0.0656, 0.6249, 0.6998], ["H", "2i", 0.0668, 0.3355, 0.4866], ["H", "2i", 0.1218, 0.9039, 0.6776], ["H", "2i", 0.1875, 0.3667, 0.8737], ["H", "2i", 0.2455, 0.1846, 0.6354], ["H", "2i", 0.321, 0.7455, 0.0752], ["H", "2i", 0.3063, 0.0601, 0.0656], ["H", "2i", 0.3499, 0.0885, 0.8722], ["H", "2i", 0.3256, 0.6243, 0.7361], ["H", "2i", 0.4965, 0.5342, 0.1158]], "relaxed_in": "r²SCAN+rVV10", "before_relaxation": {"source": "a measured one from the Crystallography Open Database", "space_group": "P-1", "cell": {"a": 8.415, "b": 8.458, "c": 8.722, "alpha": 80.76, "beta": 75.88, "gamma": 88.79}, "sites": [["Mn", "1a", 0, 0, 0], ["C", "2i", 0.0145, 0.5054, 0.7786], ["C", "2i", 0.0742, 0.3767, 0.8576], ["C", "2i", 0.174, 0.6808, 0.1288], ["C", "2i", 0.192, 0.3346, 0.4309], ["C", "2i", 0.2549, 0.4394, 0.2925], ["C", "2i", 0.2964, 0.2502, 0.5123], ["C", "2i", 0.4213, 0.457, 0.2341], ["C", "2i", 0.4287, 0.8208, 0.4509], ["C", "2i", 0.4636, 0.2673, 0.4569], ["C", "2i", 0.4748, 0.6291, 0.6838], ["O", "2i", 0.0343, 0.9536, 0.7546], ["O", "2i", 0.2582, 0.0559, 0.9675], ["N", "2i", 0.044, 0.7409, 0.0855], ["N", "2i", 0.1459, 0.5318, 0.2124], ["N", "2i", 0.2198, 0.923, 0.3816], ["N", "2i", 0.2676, 0.8368, 0.5052], ["N", "2i", 0.3458, 0.9572, 0.2597], ["N", "2i", 0.4804, 0.8941, 0.2997], ["H", "2i", 0.0199, 0.0074, 0.3128], ["H", "2i", 0.0707, 0.6004, 0.728], ["H", "2i", 0.0792, 0.3206, 0.4696], ["H", "2i", 0.1108, 0.91, 0.6996], ["H", "2i", 0.1804, 0.3691, 0.8713], ["H", "2i", 0.2528, 0.1804, 0.6066], ["H", "2i", 0.2743, 0.7349, 0.1046], ["H", "2i", 0.3004, 0.041, 0.0562], ["H", "2i", 0.3365, 0.0665, 0.8832], ["H", "2i", 0.362, 0.6169, 0.7239], ["H", "2i", 0.4643, 0.5266, 0.1395]]}}, "measured": ["Measured at an unlisted temperature: a = 8.415 Å, b = 8.458 Å, c = 8.722 Å, α = 80.76°, β = 75.88° and γ = 88.79° (Cheng, Acta Crystallographica E, 2011; COD 2232908). The relaxed volume is 7.9% smaller. In the measured cell, the relaxed fractional coordinates put the farthest atom 0.42 Å from its measured place."], "notes_on_the_results": {"notes": ["DFT reaches this structure both by itself and after a learned potential has taken the relaxation's first steps. No distortion of lower symmetry was looked for, except any that an order of spins or orbitals brings, so the crystal may be unstable against one.", "Its volume ends 8% smaller than in the measured structure from which it began. The calculation leaves out thermal and zero-point expansion.", "The strongest bonds, judged by their lengths, form separate MnC₂₀O₄N₁₂H₂₂ groups, and the shortest contact between those is N–H at 1.75 Å. Between atoms other than H it is O–N at 2.72 Å.", "The magnetic order is undecided, since the lowest states are too close to rank with confidence. The spins lie 8.0 Å or more apart and hardly couple, so they would be paramagnetic at all but the lowest temperatures.", "The band gap is indirect, from the zone-boundary point k = (0, 0.5, 0.5) to the zone-boundary point k = (0.5, 0, 0.5). Both edges of the gap belong to the majority spin. The least direct gap within one spin lies at the zone-boundary point k = (0.5, 0, 0.5). Here k is in the reciprocal axes of the conventional cell."]}, "run_times": {"relaxation_and_ground_state": ["The learned potential PET-OMat, first guess at the structure, which DFT may not use (59 atoms): 21 s on 4 vCPUs (Intel Xeon).", "r²SCAN+rVV10 single point, 25 runs (spin-polarised): from 7 s (59 atoms, 24 k-points, light settings) to 2.6 min (59 atoms, 90 k-points) on 16 vCPUs, summing to 12 min.", "r²SCAN+rVV10 relaxation, 9 runs (spin-polarised): from 9 s (59 atoms, 18 k-points, 2 steps) to 2.8 min (118 atoms, 12 k-points, 17 steps) on 16 vCPUs, summing to 8.0 min.", "r²SCAN+rVV10 single point with band energies, 2 runs (59 atoms, 90 k-points, spin-polarised): 41 s (bands at 45 k-points) and 2.5 min (bands at 107 k-points) on 16 vCPUs.", "Together these used 6.2 vCPU-hours."]}}